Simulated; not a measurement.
{"subject": "Diffusion of one Hf adatom on Si(111), with one CH₃ on each top Si atom", "series": ["Adatoms on Si(111), with one CH₃ on each top Si atom, in which the adatom changes"], "substrate": "The cell has C₉H₃₆Si₅₄ and one adatom, in 11.53 × 11.53 Å at 120°, and is 26.4 Å high. The slab was cut from the bulk crystal, with 3 bilayers and an H-capped back. The lowest bilayer and its H are held. Its lattice constants are r²SCAN+rVV10's. The clean slab was relaxed in each semilocal method, also from one random shake, which found nothing lower by over 0.02 eV.", "method": {"r²SCAN+rVV10": "Plane-wave PAW in the DFT code, with a cutoff of 510 eV (the middle of a smooth one), 2 × 2 k-points centred on Γ, Gaussian smearing of 0.01 eV extrapolated to zero, and a dipole correction. Spin is collinear, with a free moment. Each site and saddle is converged to 0.03 eV/Å on DFT's own forces, and each saddle's DFT curvature along its path is negative or nearly zero, unless a doubt says otherwise. Forces had an SCF tolerance of 1e-6 eV an atom, which is looser than the default. Each energy had the default, and the program's search for lower electronic states.", "rev-vdW-DF2": "Converged in the same way in the same cell, with a cutoff of 510 eV. Its points began at r²SCAN+rVV10's, and it had no search of its own for other sites or paths.", "PBEsol": "Converged in the same way in the same cell, with a cutoff of 510 eV. Its points began at r²SCAN+rVV10's, and it had no search of its own for other sites or paths.", "HSE06+D3(BJ)": "Single points on r²SCAN+rVV10's structures, at 510 eV, with the search for lower electronic states. D3 has its published weights, under which its coefficients can jump along a path, so the barriers are HSE06's without it. Only each route's highest saddle was repeated.", "search": "The learned potential PET-MAD-S v1.6.0 and then PET-OMat-S v1.0.0, corrected to this case's 233 r²SCAN+rVV10 points, proposed the structures. From 8 unlike places it found 49 sites and traced 72 paths between sites. Exchange with the surface's atoms isn't covered. Those counts may include copies that differ only by a turn of a methyl group. Every energy here is DFT's, but which sites a saddle joins, and the stability of each point in other directions, rest on that corrected potential. Two uncorrected potentials also relaxed starts on and between the surface's caps. DFT tried 1 proposal of theirs, which gave no site under the lowest until then. Routes that stop at a minimum beneath the surface weren't sought.", "left_out": "The energies have no zero-point or thermal part, and no spin–orbit coupling. The cell is neutral, and the surface has no defects but those named."}, "known_errors": ["Against 87 measured barriers on flat faces, mostly of metals, r²SCAN+rVV10's median error is 26% (0.08 eV), more often too high than too low, which misses our mark of 20%. Between cases that share an adatom or a substrate and differ by over 0.1 eV, it has the right order in 169 of 186 pairs, with a mean error of 47% of the mean difference. The measurements have errors too, and those of different laboratories sometimes differ severalfold. Only 9 of them aren't on metals (Ge(001), Si(001), TiO2(110), graphene), and there the median error is 31% (0.09 eV), or 26% in PBEsol.", "Against 26 measured adsorption energies of metal atoms, nearly all on metals, r²SCAN+rVV10's median error is 26% (0.53 eV; always guessing the measured median gives 15%), and it binds too strongly in 21. That misses our mark of 10%.", "A harder search from other starts, begun on another potential, was made for 19 random cases of this sort (4 slower ones, on the less symmetric faces above all, had not ended, and may do worse). It changed 1 of 18 barriers by over 0.03 eV (+0.12 eV), and 3 more had a value in only one of the searches. Rearranged structures are only met by chance, and it met one over 0.1 eV below the usual search's lowest in 4 of those cases. In one its lowest site was 0.1 eV (3%) lower.", "Thicker or wider slabs of this sort weren't tried with an adatom."], "meanings": "An adsorption energy is from the clean slab and the free atom, and is negative where the atom binds. A barrier for hopping is the highest saddle on the lowest route that was found from the adatom's lowest site to a copy of it, less that site's energy. A structure counts as rearranged, and not as a site, if an atom of the slab has left its place, or if the adatom lies over 2 Å below where it would touch the slab from above (by covalent radii). The capping C isn't counted in that height, so a site may lie between the caps or under them. At a site no such C has come off the slab. Hydrogen isn't counted in that height, and at a site the hydrogens may have turned, and one may have left its atom, by up to 4.2 Å.", "doubts": ["Some of these results are doubtful; see the notes after them."], "energies_eV": {"adsorption energy": {"r²SCAN+rVV10": -2.789, "rev-vdW-DF2": -2.584, "HSE06+D3(BJ)": -2.605}, "adsorption energy in the rearranged structure": {"r²SCAN+rVV10": -4.325}}, "not_found": ["PBEsol lacks a value where a point relaxed away to another place.", "r²SCAN+rVV10 has no barrier for hopping in the easiest direction, as its search ended with no route whose site and highest saddle it had both matched to converged ones."], "agreement_between_methods": ["The adsorption energy spans 0.205 eV among these 3 methods, or 8% of their mean size.", "They agree on the sign of each energy that more than one of them gives."], "sites_and_saddles_in_r²SCAN+rVV10": {"lowest site": {"nearest_neighbours_A": "1 H at 1.86, 1 H at 2.13, 1 H at 2.21, 1 C at 2.22, 1 C at 2.57, 1 C at 2.67, 1 Si at 2.68, 1 Si at 2.69, 1 Si at 2.70, 1 H at 2.82, 1 Si at 2.90", "height_over_the_clean_slab's_outermost_atom_A": -1.07, "most_displaced_atom_of_the_slab_but_any_H_that_keeps_its_bond": "H, by 1.60 Å, with its neighbours 1 H at 1.64, 1 H at 1.80, 1 Hf at 1.86 Å", "adatom's_Hirshfeld_moment_muB": 0.44, "cell's_moment_muB": 1.0, "atoms_around_the_adatom_A": "Hf 0.00 0.00 0.00; H 0.08 -0.14 1.85; H 0.34 -1.66 1.28; H 1.57 0.73 1.37; C -1.74 1.27 0.53; C 0.33 -2.50 0.52; C 2.18 1.38 0.68; Si 0.13 -2.29 -1.38; Si -1.97 1.27 -1.31; Si 2.05 1.25 -1.24; H -2.48 0.73 1.13; Si -1.87 -1.06 -1.95; H -1.58 2.27 0.94; Si 2.05 -1.05 -2.00; Si 0.07 2.31 -2.01; H 1.93 2.40 0.96; H 1.31 -2.98 0.64; H -0.44 -3.17 0.89; H 3.21 1.17 0.98; H -2.71 -2.25 1.07; H 3.45 -1.25 1.09; H -0.34 3.75 1.17"}, "rearranged structure": {"energy_over_the_lowest_site_eV": -1.535, "nearest_neighbours_A": "1 H at 1.82, 1 C at 2.17, 1 C at 2.21, 1 H at 2.59, 1 Si at 2.69", "height_over_the_clean_slab's_outermost_atom_A": 0.09, "most_displaced_atom_of_the_slab_but_any_H_that_keeps_its_bond": "H, by 2.69 Å, with its neighbours 1 Hf at 1.82 Å", "adatom's_Bader_charge_e": 2.09, "adatom's_Hirshfeld_moment_muB": 0.0, "highest_filled_and_lowest_empty_level_at_the_sampled_k_points_from_the_vacuum_eV": {"r²SCAN+rVV10": [-4.06, -2.85]}, "atoms_around_the_adatom_A": "Hf 0.00 0.00 0.00; H 0.53 -1.50 0.88; C 0.42 1.30 1.68; C -2.16 -0.06 -0.44; H 0.64 0.55 2.45; Si 1.39 0.05 -2.30; H -2.60 0.83 0.03; H -2.66 -0.93 0.00; H 1.31 1.94 1.59; H -0.40 1.93 2.04; H -1.19 -2.73 -0.02; H -1.31 2.74 -0.11; H 0.38 3.27 -0.11; Si -2.43 -0.01 -2.33; Si -0.54 1.13 -3.19; C -0.61 3.45 -0.54; H 2.64 2.37 -0.20; H 2.72 -2.38 -0.11; H 0.30 -3.64 -0.06; C -0.68 -3.56 -0.51; Si 1.33 -2.18 -3.14; Si -0.58 -3.36 -2.40; Si -0.58 3.36 -2.44"}}, "clean_surface": {"band_edges_on_a_Γ_centred_3x3_mesh_from_the_vacuum_eV": {"r²SCAN+rVV10": [-3.96, -2.72], "HSE06+D3(BJ)": [-4.23, -2.56]}, "the_same_at_the_k_points_of_the_adatom's_runs,_which_can_miss_the_edges": {"r²SCAN+rVV10": [-3.96, -2.73], "HSE06+D3(BJ)": [-4.23, -2.56]}}, "free_atom": {"moment_muB": {"r²SCAN+rVV10": 2.0, "rev-vdW-DF2": 2.0, "PBEsol": 2.0, "HSE06+D3(BJ)": 2.0}}, "notes_on_the_results": {"doubts": ["The search in r²SCAN+rVV10 stopped at its limit of paths or time, with rival routes untraced, so a barrier may be too high.", "The search met a structure in which the atom has gone beneath the surface, or displaced or reacted with its atoms, and which is 1.53 eV lower in r²SCAN+rVV10. So any barriers are those of a metastable adatom, and the barrier to that structure, which wasn't calculated, may be lower.", "At the lowest site one C–H bond has gone from 1.09 to 2.65 Å, with that H 1.86 Å from the adatom. So the adsorption energy includes a partial or whole reaction with the surface, and a hop may break and remake such bonds.", "In r²SCAN+rVV10 the lowest site has partly filled or nearly touching levels, so the energy and moment there may depend on the cell and the k-mesh, and no polaron was sought.", "For the lowest site, the program warned in HSE06+D3(BJ) of changed filling.", "For the lowest site, the program warned in HSE06+D3(BJ) that the state's uneven filling of the k-points may be an artefact of exact exchange.", "In HSE06+D3(BJ) the lowest site has partly filled or nearly touching levels, so the energy and moment there may depend on the cell and the k-mesh, and no polaron was sought."]}, "run_times": ["r²SCAN+rVV10 relaxation of a clean slab (99 atoms): 86 s on 16 vCPUs (AMD EPYC).", "search for sites and paths on the learned potential PET-MAD-S v1.6.0 (100 atoms): 147 s on 8 vCPUs (AMD EPYC).", "r²SCAN+rVV10 single points that steer the search in the DFT code, 19 runs (100 atoms): 82 to 2,713 s each on 16 vCPUs (AMD EPYC, AMD EPYC 9755, Intel Xeon, Intel Xeon 6975P-C, Intel Xeon Platinum 8488C).", "search for sites and paths on the learned potential PET-OMat-S v1.0.0, corrected to the DFT points so far (100 atoms): 16,140 s on 8 vCPUs (AMD EPYC).", "search for sites and paths on the learned potential PET-OMat-S v1.0.0, corrected to the DFT points so far, 6 runs (100 atoms): 13,175 to 24,517 s each on 16 vCPUs (AMD EPYC, Intel Xeon).", "r²SCAN+rVV10 points that settle a minimum, and its search for lower states, in the DFT code (100 atoms): 1,948 s on 16 vCPUs (Intel Xeon).", "r²SCAN+rVV10 points that settle a saddle, and its search for lower states, in the DFT code (100 atoms): 694 s on 16 vCPUs (Intel Xeon).", "r²SCAN+rVV10 single points that steer the search in the DFT code, 42 runs (100 atoms): 11 to 31 s each on one H100.", "r²SCAN+rVV10 points that settle a minimum, and its search for lower states, in the DFT code, 10 runs (100 atoms): 37 to 98 s each on one H100.", "r²SCAN+rVV10 points that settle a saddle, and its search for lower states, in the DFT code, 7 runs (100 atoms): 30 to 94 s each on one H100.", "search for sites between the caps, on the learned potential PET-MAD-S v1.6.0 (100 atoms): 61 s on 16 vCPUs (Intel Xeon).", "search for sites between the caps, on the learned potential PET-OMat-S v1.0.0 (100 atoms): 244 s on 16 vCPUs (Intel Xeon).", "r²SCAN+rVV10 single point of a clean slab, with the search for lower states, in the DFT code (99 atoms): 66 s on 16 vCPUs (AMD EPYC).", "r²SCAN+rVV10 states of a free atom in the DFT code (1 atoms): 101 s on 8 vCPUs (AMD EPYC).", "r²SCAN+rVV10 single point of a clean slab, for its band edges, in the DFT code (99 atoms): 8 s on one H200.", "rev-vdW-DF2 relaxation of a clean slab, 2 runs (99 atoms): 27 to 141 s each on 16 vCPUs (AMD EPYC).", "rev-vdW-DF2 points that settle a minimum, and its search for lower states, in the DFT code, 2 runs (100 atoms): 38 to 51 s each on one H100.", "PBEsol relaxation of a clean slab, 2 runs (99 atoms): 20 to 105 s each on 16 vCPUs (AMD EPYC, Intel Xeon).", "PBEsol points that settle a minimum, and its search for lower states, in the DFT code, 2 runs (100 atoms): 46 to 54 s each on one H100.", "rev-vdW-DF2 single point of a clean slab, with the search for lower states, in the DFT code (99 atoms): 82 s on 16 vCPUs (AMD EPYC).", "rev-vdW-DF2 states of a free atom in the DFT code (1 atoms): 42 s on 8 vCPUs (AMD EPYC).", "PBEsol single point of a clean slab, with the search for lower states, in the DFT code (99 atoms): 137 s on 16 vCPUs (Intel Xeon).", "PBEsol states of a free atom in the DFT code (1 atoms): 37 s on 8 vCPUs (AMD EPYC).", "HSE06+D3(BJ) single point of a clean slab, with the search for lower states, in the DFT code (99 atoms): 576 s on 32 vCPUs (AMD EPYC 9755).", "HSE06+D3(BJ) states of a free atom in the DFT code (1 atoms): 104 s on 8 vCPUs (AMD EPYC).", "HSE06+D3(BJ) single point of a clean slab, for its band edges, in the DFT code (99 atoms): 78 s on 32 vCPUs (AMD EPYC 9755).", "HSE06+D3(BJ) single points, with the search for lower states, in the DFT code (100 atoms): 55 s on one H100."]}